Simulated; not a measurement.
{"series": "Loss of X from VX2 as a radical, in the gas", "what_changes": "the ligand X", "about": "These values are gathered from the members' own records, and the series may have further members that aren't given here. A pair of members is compared in the methods that have both. The methods disagree on it if two put it in opposite orders, each by more than any stated margin, and it's otherwise too close to tell if one is within that margin. Signs are counted likewise. A percentage is null where the mean size is within the margin. Agreement between methods doesn't show that they're right.", "quantities": [{"quantity": "the reaction's enthalpy at 298 K, in kJ/mol", "methods_and_checks": ["Single points, in Gaussian bases, on PBE0-D3(BJ) structures, with shared vibrational and spin–orbit terms. CCSD(T) is in a triple-zeta basis, with MP2's correction to quadruple zeta. A member may never have been made. The check that follows covers only the members that are marked as within it. On 30 measured transition metals' bond enthalpies (nearly all to F, Cl or methyl, and none of them to Zr or Hf), ωB97M-V is off by a mean of 18 kJ/mol (4.8%), and passes the marks that were set beforehand."], "members": [{"member": "VCp2 (X = Cp)", "ωB97M-V": 503.1, "PBE0-D3(BJ)": 486.8, "r²SCAN-D4": 486.5, "ωB97M(2)": 508.3, "CCSD(T)": 508.0}, {"member": "VCl2 (X = Cl)", "note": "It's within the check. The DFT code warned of VCl2 in CCSD(T) (reference not lowest), so that method's value is less sure. CCSD(T) is unsure for VCl, whose T1 diagnostic is 0.054.", "ωB97M-V": 459.0, "PBE0-D3(BJ)": 455.8, "r²SCAN-D4": 460.0, "ωB97M(2)": 469.9, "CCSD(T)": 477.4}, {"member": "VBr2 (X = Br)", "note": "It's within the check. ωB97M-V's reaction energy is 33 kJ/mol below CCSD(T)'s 433 (both electronic), so the main value is unsure. The DFT code warned of VBr2 in CCSD(T) (reference not lowest), so that method's value is less sure. CCSD(T) is unsure for VBr, whose T1 diagnostic is 0.050.", "ωB97M-V": 382.5, "PBE0-D3(BJ)": 389.8, "r²SCAN-D4": 395.9, "ωB97M(2)": 405.6, "CCSD(T)": 415.0}, {"member": "VI2 (X = I)", "note": "It's within the check. ωB97M-V's reaction energy is 35 kJ/mol below CCSD(T)'s 369 (both electronic), so the main value is unsure. The DFT code warned of VI2 in CCSD(T) (reference not lowest), so that method's value is less sure. CCSD(T) is unsure for VI, whose T1 diagnostic is 0.061.", "ωB97M-V": 301.7, "PBE0-D3(BJ)": 312.3, "r²SCAN-D4": 316.7, "ωB97M(2)": 329.0, "CCSD(T)": 337.2}], "agreement": {"margin": 4.0, "all methods": {"on_each_member's_sign": {"agree": 4, "disagree": 0}, "on_each_pair's_order": {"agree": 6, "disagree": 0}}, "PBE0-D3(BJ) against ωB97M-V": {"on_each_member's_sign": {"agree": 4, "disagree": 0}, "on_each_pair's_order": {"agree": 6, "disagree": 0}, "mean_difference": -0.4, "mean_absolute_difference_as_percent_of_the_mean_size": 2.3, "mean_absolute_difference_in_changes_between_members_as_percent_of_their_mean_size": 13.4}, "r²SCAN-D4 against ωB97M-V": {"on_each_member's_sign": {"agree": 4, "disagree": 0}, "on_each_pair's_order": {"agree": 6, "disagree": 0}, "mean_difference": 3.2, "mean_absolute_difference_as_percent_of_the_mean_size": 2.8, "mean_absolute_difference_in_changes_between_members_as_percent_of_their_mean_size": 15.7}, "ωB97M(2) against ωB97M-V": {"on_each_member's_sign": {"agree": 4, "disagree": 0}, "on_each_pair's_order": {"agree": 6, "disagree": 0}, "mean_difference": 16.6, "mean_absolute_difference_as_percent_of_the_mean_size": 4.0, "mean_absolute_difference_in_changes_between_members_as_percent_of_their_mean_size": 11.5}, "CCSD(T) against ωB97M-V": {"on_each_member's_sign": {"agree": 4, "disagree": 0}, "on_each_pair's_order": {"agree": 6, "disagree": 0}, "mean_difference": 22.8, "mean_absolute_difference_as_percent_of_the_mean_size": 5.5, "mean_absolute_difference_in_changes_between_members_as_percent_of_their_mean_size": 15.6}}}, {"quantity": "the length of the bond that breaks, in Å", "methods_and_checks": ["Relaxed in PBE0-D3(BJ), in the DFT code. On 33 measured gas-phase bond lengths, PBE0-D3(BJ) is off by a mean of 0.009 Å (0.5%), and passes the marks that were set beforehand."], "members": [{"member": "VCl2 (X = Cl)", "PBE0-D3(BJ)": 2.19}, {"member": "VBr2 (X = Br)", "PBE0-D3(BJ)": 2.338}, {"member": "VI2 (X = I)", "PBE0-D3(BJ)": 2.552}]}]}